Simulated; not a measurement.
{"formula": "RbCl", "space_group": "Fm-3m", "property": "the electronic and static permittivities, Born charges and optical vibrations at Γ", "method": {"name": "a repeat of the dielectric response, starting from the crystal as relaxed in r²SCAN+rVV10", "program": "VASP 6.6.1", "run_in": "r²SCAN+rVV10", "the_first_calculation_was_run_in": "r²SCAN+rVV10", "as_run": ["VASP calculated the response to a field from finite fields, and the vibrations at Γ from displacements in r²SCAN+rVV10, for the crystal as our DFT code relaxed it."], "by_quantity": ["birefringence: r²SCAN+rVV10, of the electrons alone, at long wavelengths; in size", "refractive index: r²SCAN+rVV10, of the electrons alone, at long wavelengths"], "the_first_calculation_in_general": "Perturbation theory gives the electronic permittivity and, except in most magnets, the Born charges. Where it can't take the ground state's functional, another stands in. Harmonic vibrations give the ions' part. Against measurements, r²SCAN's electronic permittivity was typically 5% off (HSE06's 2%), at worst 31% high or 66% low, and the top frequency 3%. Across 120 crystals, r²SCAN's static permittivity was typically 4% off below 20, and 21% above. Our DFT code gives the electrons' response and force constants. A repeat uses VASP. Our own scripts take slopes where runs give only forces or Berry phases, impose symmetry and sum rules, find the modes, and apply Gonze and Lee's formulas.", "caveats": ["VASP's response to a field is on a fixed k-mesh, and unlike our DFT code's has no test of its own error."]}, "notes": ["VASP calculated the response to a field from finite fields, and the vibrations at Γ from displacements in r²SCAN+rVV10, for the crystal as our DFT code relaxed it.", "VASP's response to a field is on a fixed k-mesh, and unlike our DFT code's has no test of its own error. We set its finite fields up to 2.5 times as strong as those from which VASP warns of tunnelling."], "values": {"electronic_permittivity": 2.29, "static_permittivity": 4.5, "refractive_index": 1.512, "birefringence": 0, "lowest_optical_vibration_at_Γ_in_cm⁻¹": 127, "highest_vibration_at_Γ_without_the_longitudinal_shift_in_cm⁻¹": 127, "highest_vibration_at_Γ_with_the_longitudinal_shift_in_cm⁻¹": 178}, "structure": {"cell": {"a": 6.547}, "sites": [["Rb", "4a", 0, 0, 0], ["Cl", "4b", 0.5, 0.5, 0.5]], "relaxed_in": "r²SCAN+rVV10", "starting_structure": "a measured one from the Crystallography Open Database"}, "notes_on_the_results": {"notes": ["Electronic permittivity ε∞, with the ions held: 2.29. Well below the gap and above the vibrations, the mean gives a refractive index of 1.512.", "Born charges in e, as means over directions: Rb +1.13, Cl −1.13.", "Static permittivity, with the ions free and the cell held: 4.49. The ions' part comes from the vibration at 127 cm⁻¹, whose kinetic energy is 71% Cl and 29% Rb.", "Optical vibrations at Γ, without the longitudinal shift, in cm⁻¹: 127* (×3). Those marked * are infrared-active. With the field that a long polar wave brings, the highest frequency in any direction is 178 cm⁻¹."]}, "run_times": {"this_calculation": ["VASP, r²SCAN+rVV10 finite-field permittivity and Born charges with their ground state (2 atoms, 4×4×4 k-mesh): 4.9 min on 16 vCPUs (AMD EPYC).", "VASP, r²SCAN+rVV10 forces in one displaced cell for Γ phonons, 2 runs (2 atoms, 5×5×5 k-mesh): 33 to 34 s each on 16 vCPUs (AMD EPYC).", "Together these used 96 vCPU-minutes."]}}